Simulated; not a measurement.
{"material": "amorphous SiO₂/largely crystalline HfO₂ with an oxide layer of Rb", "family": "dipole layers between amorphous silica and largely crystalline hafnia", "design": {"dopant": "Rb", "codopant": null, "share": 50}, "added_cations_1e14_per_cm2": {"Rb": 7.26}, "method": "Learned potentials made this structure. NEP89 quenched the two films, and PET-MAD relaxed them, and then, with every mass set to 25 u, melted the middle of the stack at 5000 K, held it at 3200 K for 4.5 ps, cooled it to 1400 K in 9 ps and then to 100 K, and relaxed it. r²SCAN at 500 eV (PAW, Γ point, dipole correction) then relaxed it for up to 12 steps, towards 0.12 eV/Å. Atoms tagged 0 stayed where the potentials put them, and those tagged 2 moved as one body. The undoped stacks' and crystalline oxides' values were calculated beforehand in the DFT code, with the same PAW files. A threshold shift is the vacuum step of a blank, which is the same stack with a layer of HfO₂, less this stack's.", "check_against_measurements": "This method missed its check: for six elements, differences between mean shifts were 0.32 V off, where 0.25 was allowed and predicting no change gives 0.44. That supports a large change's direction, and not its size. The other quantities are unchecked. No measured shift was compared for Rb.", "limits": "There is no silicon channel, gate metal or fixed charge, and the layer was put at the interface by hand. The potentials have no explicit long-range electrostatics. PET-MAD's energies favour large dipoles more than r²SCAN's do, so it probably exaggerates differences between layers. The slab's free faces can set its gap. The melt's height is fixed by an assumed volume for each oxide, which the added thickness mostly repeats.", "note": "This is one small glass. Its step scatters from glass to glass by 0.6 to 1.2 V, depending on the layer, so only the mean of many is a prediction. A state's shares are as the DFT code divides it among the atoms, and another division would give other shares.", "zero_of_the_shifts": "The blank only adds HfO₂ to HfO₂, which should shift nothing, yet its vacuum step lies 0.26 ± 0.05 V from that of the stack with no layer, for an unknown cause. So the zero of these shifts is unsure by about that much, and those from the blank were mostly more negative than the measured ones.", "threshold_shift_of_all_cells_V": {"mean": -2.166, "standard_error": 0.126, "cells": 112, "mean_from_the_stack_with_no_layer": -1.906}, "r2SCAN": {"vacuum_step_hafnia_less_silica_eV": 0.93, "slab_gap_eV": 2.951, "highest_filled_state_shares": {"Si": 0.0, "O": 0.93, "Hf": 0.06, "Rb": 0.01}, "lowest_empty_state_shares": {"Si": 0.22, "O": 0.65, "Hf": 0.01, "Rb": 0.12}, "threshold_shift_V": -2.546, "largest_force_left_eV_per_angstrom": 0.063, "dopants": {"Rb": {"effective_coordination_number": 5.13, "oxygen_bond_angstrom": 2.879, "share_of_its_oxygens_on_Si": 0.45, "share_of_its_oxygens_on_Hf": 0.59}}, "Si_O_Si_bridges": 46, "oxygens_on_one_Si": 4, "O_O_bonds": 0}, "structure_from_the_learned_potentials": {"cell_angstrom": [10.5, 10.5, 29.0], "elements": "Si O Si O O O O O O Si O O O O Si Si O Si O Si O O O O Si O Si Si O O Si O O Si Si Si O O O Si O Si O O O Si Si Si Si O O O O O O O O O O O Si Si O O Si O O Si O O O O Hf O O O O O O O O O O O Hf Hf Hf O Hf O O O O O Hf Hf O O Hf O Hf O O O Hf O O O O Hf Hf O O Hf O O O O Hf Hf O O Hf Hf O O Hf O O Hf O O O Hf Hf O O O Hf O Hf O Hf O Rb Rb O O O Rb Rb Rb Rb Rb O Rb", "tags": "111010101100101011100001100001100000100110101101111001101110001000011100111121222112111212221112212122221211222122212111211211122111122112212222111111111111", "positions_angstrom": [[3.938, 9.588, 11.54], [10.317, 0.929, 10.028], [1.428, 8.485, 10.523], [9.895, 1.526, 6.023], [5.911, 2.686, 12.17], [2.95, 8.216, 5.3], [2.244, 9.596, 11.423], [3.954, 6.67, 8.725], [8.275, 1.767, 11.709], [10.405, 0.99, 13.657], [7.539, 0.433, 5.254], [5.524, 9.154, 5.226], [1.397, 7.17, 11.506], [8.316, 4.594, 7.666], [9.087, 0.564, 10.995], [4.426, 3.384, 8.548], [3.268, 2.791, 12.454], [7.232, 4.47, 8.852], [1.832, 2.4, 10.343], [0.412, 2.685, 6.566], [1.203, 8.597, 7.212], [1.874, 0.763, 8.19], [1.94, 2.366, 6.149], [7.337, 5.739, 9.885], [8.211, 5.838, 11.323], [10.326, 4.081, 6.001], [7.068, 9.426, 5.696], [8.041, 10.284, 8.295], [0.317, 2.795, 8.194], [4.676, 8.863, 10.205], [1.732, 2.965, 11.86], [9.375, 7.399, 7.246], [2.1, 6.208, 6.795], [9.219, 7.242, 5.628], [4.06, 9.236, 5.955], [2.875, 1.327, 7.0], [1.489, 4.572, 11.769], [3.12, 4.274, 8.22], [8.546, 5.795, 5.303], [7.349, 3.036, 11.442], [4.454, 8.82, 12.804], [1.636, 7.568, 6.022], [7.793, 7.011, 12.264], [5.764, 4.244, 8.195], [7.38, 3.175, 9.831], [4.49, 2.235, 11.514], [8.265, 1.59, 6.131], [3.922, 8.283, 8.908], [0.855, 5.756, 10.857], [4.477, 3.03, 10.116], [8.002, 10.298, 9.968], [0.289, 7.352, 5.096], [3.415, 0.221, 5.956], [9.767, 5.67, 10.857], [2.389, 8.456, 9.254], [9.588, 9.929, 7.96], [7.845, 4.409, 12.106], [4.407, 0.648, 11.402], [9.711, 10.48, 12.411], [7.849, 1.303, 7.71], [10.303, 8.498, 8.009], [2.657, 5.803, 8.269], [1.434, 5.782, 9.343], [7.112, 9.356, 7.328], [8.732, 4.411, 6.122], [4.313, 8.902, 7.506], [8.168, 8.371, 5.094], [0.951, 1.691, 9.188], [0.665, 2.219, 12.779], [0.014, 8.391, 9.674], [4.19, 2.051, 7.646], [7.878, 3.098, 5.63], [4.18, 10.221, 18.033], [9.185, 5.67, 18.159], [0.576, 8.41, 20.181], [7.665, 9.204, 16.424], [0.708, 4.258, 23.905], [5.647, 3.498, 18.194], [4.21, 4.258, 23.905], [0.709, 9.507, 23.905], [9.461, 1.849, 21.896], [0.44, 4.083, 16.262], [0.697, 1.065, 20.195], [7.71, 9.506, 23.904], [9.553, 2.666, 16.552], [2.151, 7.343, 19.594], [5.892, 2.058, 19.758], [4.211, 9.507, 23.905], [9.647, 7.102, 19.694], [5.96, 9.824, 22.085], [5.958, 1.851, 21.896], [9.461, 9.824, 22.084], [7.674, 0.609, 20.214], [0.936, 0.187, 14.527], [0.793, 4.974, 18.092], [2.459, 8.356, 23.476], [4.206, 7.067, 23.843], [9.357, 1.746, 14.682], [9.461, 3.107, 23.478], [7.697, 5.916, 20.257], [4.21, 5.692, 22.375], [7.712, 4.257, 23.906], [7.712, 7.065, 23.846], [4.211, 1.817, 23.852], [7.49, 9.921, 18.171], [2.459, 4.576, 22.087], [7.685, 3.151, 19.837], [10.098, 3.217, 18.546], [9.461, 4.571, 22.083], [5.96, 3.106, 23.478], [9.461, 8.356, 23.476], [0.705, 5.656, 20.205], [0.71, 7.065, 23.849], [4.211, 0.445, 22.38], [2.454, 7.102, 21.891], [4.256, 6.214, 20.225], [0.711, 1.816, 23.851], [6.001, 0.861, 18.105], [6.181, 7.284, 19.784], [2.542, 1.951, 19.776], [2.462, 1.854, 21.897], [7.971, 3.743, 16.62], [9.339, 1.811, 19.756], [2.46, 3.108, 23.48], [8.995, 0.987, 17.853], [3.017, 8.741, 18.626], [4.13, 4.703, 18.858], [5.961, 4.574, 22.087], [5.961, 7.1, 21.893], [7.517, 4.598, 18.465], [4.231, 3.24, 20.267], [5.702, 8.85, 18.67], [5.985, 5.989, 18.251], [7.711, 0.442, 22.378], [0.709, 5.694, 22.375], [2.69, 1.076, 18.025], [8.064, 8.33, 19.351], [7.71, 1.815, 23.847], [0.711, 0.444, 22.379], [2.295, 3.643, 18.721], [7.712, 5.691, 22.376], [9.463, 7.099, 21.893], [5.96, 8.357, 23.475], [2.461, 9.828, 22.088], [9.03, 6.38, 15.474], [2.665, 2.114, 15.521], [4.243, 10.074, 16.132], [0.601, 7.083, 18.088], [4.235, 0.686, 20.188], [6.277, 1.652, 15.524], [4.965, 6.228, 11.626], [0.646, 9.75, 17.426], [5.386, 7.606, 16.099], [7.183, 9.356, 13.375], [2.754, 5.913, 17.989], [2.406, 8.579, 14.534]]}, "structure_after_r2SCAN": {"cell_angstrom": [10.5, 10.5, 29.0], "elements": "Si O Si O O O O O O Si O O O O Si Si O Si O Si O O O O Si O Si Si O O Si O O Si Si Si O O O Si O Si O O O Si Si Si Si O O O O O O O O O O O Si Si O O Si O O Si O O O O Hf O O O O O O O O O O O Hf Hf Hf O Hf O O O O O Hf Hf O O Hf O Hf O O O Hf O O O O Hf Hf O O Hf O O O O Hf Hf O O Hf Hf O O Hf O O Hf O O O Hf Hf O O O Hf O Hf O Hf O Rb Rb O O O Rb Rb Rb Rb Rb O Rb", "tags": "111010101100101011100001100001100000100110101101111001101110001000011100111121222112111212221112212122221211222122212111211211122111122112212222111111111111", "positions_angstrom": [[3.904, 9.553, 11.55], [10.259, 0.956, 9.949], [1.411, 8.467, 10.525], [9.895, 1.526, 6.023], [5.926, 2.683, 12.135], [2.95, 8.216, 5.3], [2.221, 9.609, 11.371], [3.954, 6.67, 8.725], [8.253, 1.658, 11.668], [10.44, 0.756, 13.457], [7.539, 0.433, 5.254], [5.524, 9.154, 5.226], [1.379, 7.144, 11.497], [8.316, 4.594, 7.666], [9.071, 0.488, 10.918], [4.426, 3.384, 8.548], [3.271, 2.826, 12.407], [7.233, 4.44, 8.857], [1.854, 2.382, 10.301], [0.412, 2.685, 6.566], [1.203, 8.597, 7.212], [1.874, 0.763, 8.19], [1.94, 2.366, 6.149], [7.311, 5.697, 9.889], [8.201, 5.793, 11.314], [10.326, 4.081, 6.001], [7.068, 9.426, 5.696], [8.041, 10.284, 8.295], [0.317, 2.795, 8.194], [4.66, 8.939, 10.164], [1.725, 2.922, 11.824], [9.375, 7.399, 7.246], [2.1, 6.208, 6.795], [9.219, 7.242, 5.628], [4.06, 9.236, 5.955], [2.875, 1.327, 7.0], [1.406, 4.519, 11.747], [3.12, 4.274, 8.22], [8.546, 5.795, 5.303], [7.385, 2.971, 11.425], [4.373, 8.645, 12.727], [1.636, 7.568, 6.022], [7.735, 6.941, 12.258], [5.764, 4.244, 8.195], [7.401, 3.133, 9.809], [4.497, 2.212, 11.516], [8.265, 1.59, 6.131], [3.912, 8.285, 8.911], [0.834, 5.737, 10.842], [4.494, 2.958, 10.09], [7.963, 10.232, 9.931], [0.289, 7.352, 5.096], [3.415, 0.221, 5.956], [9.747, 5.7, 10.805], [2.372, 8.394, 9.253], [9.588, 9.929, 7.96], [7.936, 4.33, 12.07], [4.402, 0.618, 11.523], [9.765, 10.284, 12.204], [7.849, 1.303, 7.71], [10.303, 8.498, 8.009], [2.657, 5.803, 8.269], [1.432, 5.762, 9.335], [7.112, 9.356, 7.328], [8.732, 4.411, 6.122], [4.313, 8.902, 7.506], [8.168, 8.371, 5.094], [0.945, 1.685, 9.177], [0.683, 2.066, 12.662], [0.006, 8.389, 9.662], [4.19, 2.051, 7.646], [7.878, 3.098, 5.63], [4.086, 9.94, 17.522], [9.062, 5.419, 17.634], [0.477, 8.148, 19.614], [7.686, 8.893, 15.99], [0.582, 3.982, 23.356], [5.507, 3.231, 17.618], [4.084, 3.983, 23.357], [0.583, 9.232, 23.357], [9.335, 1.573, 21.347], [0.326, 3.825, 15.741], [0.568, 0.804, 19.636], [7.584, 9.231, 23.356], [9.416, 2.455, 16.117], [2.047, 7.075, 19.038], [5.765, 1.802, 19.23], [4.085, 9.231, 23.357], [9.531, 6.843, 19.165], [5.834, 9.549, 21.537], [5.832, 1.576, 21.348], [9.335, 9.548, 21.536], [7.557, 0.348, 19.68], [0.985, -0.038, 14.3], [0.68, 4.719, 17.564], [2.333, 8.081, 22.928], [4.08, 6.791, 23.294], [9.261, 1.41, 14.347], [9.335, 2.832, 22.93], [7.558, 5.644, 19.706], [4.084, 5.416, 21.827], [7.586, 3.982, 23.358], [7.586, 6.79, 23.297], [4.085, 1.542, 23.304], [7.387, 9.666, 17.707], [2.334, 4.3, 21.538], [7.542, 2.898, 19.286], [9.98, 2.994, 18.061], [9.335, 4.296, 21.534], [5.834, 2.831, 22.93], [9.335, 8.08, 22.928], [0.596, 5.395, 19.651], [0.584, 6.79, 23.301], [4.085, 0.169, 21.831], [2.328, 6.827, 21.343], [4.119, 5.963, 19.666], [0.585, 1.541, 23.303], [5.898, 0.597, 17.598], [6.056, 7.015, 19.258], [2.417, 1.682, 19.241], [2.336, 1.579, 21.349], [7.836, 3.524, 16.094], [9.208, 1.574, 19.247], [2.334, 2.833, 22.932], [8.849, 0.768, 17.356], [2.912, 8.416, 17.974], [4.005, 4.437, 18.313], [5.835, 4.299, 21.539], [5.835, 6.824, 21.345], [7.38, 4.366, 17.937], [4.11, 2.988, 19.72], [5.604, 8.585, 18.143], [5.853, 5.738, 17.707], [7.585, 0.166, 21.83], [0.584, 5.418, 21.827], [2.564, 0.755, 17.522], [7.941, 8.075, 18.881], [7.584, 1.54, 23.299], [0.586, 0.168, 21.83], [2.183, 3.351, 18.142], [7.586, 5.415, 21.828], [9.337, 6.824, 21.345], [5.834, 8.081, 22.927], [2.335, 9.552, 21.54], [9.104, 6.428, 15.083], [2.602, 2.034, 15.263], [4.259, 9.864, 15.627], [0.486, 6.823, 17.527], [4.114, 0.417, 19.642], [6.037, 1.643, 15.167], [4.977, 6.213, 11.665], [0.476, 9.551, 17.067], [5.419, 7.368, 15.549], [7.17, 9.402, 13.347], [2.632, 5.631, 17.419], [2.324, 8.25, 14.552]]}, "run_times": ["melt and quench of 2 cells with the learned potential PET-MAD, 64 runs (156 atoms): 2,021 to 5,232 s each on 4 vCPUs (AMD EPYC, Intel Xeon).", "r²SCAN relaxation, 121 runs (156 atoms): 140 to 1,164 s each on 16 vCPUs (AMD EPYC, Intel Xeon).", "HSE06 single point, 4 runs (156 atoms): 389 to 1,005 s each on 16 vCPUs (AMD EPYC, Intel Xeon)."]}